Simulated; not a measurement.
{"formula": "Ti2TaGaC2", "space_group": "P6_3/mmc", "property": "optical response and colour of a metal", "method": {"name": "r²SCAN", "program": "dft", "known_error": "In our tests on 21 metals, its reflectance near 633 nm missed the measured one by 4 percentage points in the median, but by 19 to 28 in copper, TiN and AuAl₂, and in an earlier test by 38 in VN."}, "notes": ["The spectrum is that of independent particles, without local fields or spin–orbit coupling. The free electrons' damping isn't calculated, but taken as 0.1 eV. The transitions between bands are smeared by 0.1 eV, and their lifetimes, which would smooth peaks and dips, are left out.", "A reflectance is a flat surface's at normal incidence, and the colour is that of its mirror reflection in daylight. They and ε are means over polarisations. The film is free-standing and has that mean ε, and the sunlight is AM1.5G. The sphere is far smaller than the wavelength, and a value for a range is a mean over photon energy.", "The lowest plasmon is taken as the first energy at which ε₁ rises through zero with an ε₂ under 2, or under 5 if that zero is sharp. The strongest peak of energy loss can lie far higher. Over 8 eV ε₁ often grazes zero, so the plasmon can be many eV wide, and another zero could have counted. Its energy hasn't been tested against measurement."], "values": {"unscreened_plasma_energy_of_free_electrons_eV": 3.18, "least_unscreened_plasma_energy_over_polarisations_eV": 3.06, "polarisation_of_plasmon_and_onset": "none, as they are those of the mean ε", "lowest_plasmon_eV": 18.31, "interband_onset_eV": null, "reflectance_percent": {"450 nm": 46, "550 nm": 51, "633 nm": 53, "650 nm": 54}, "permittivity_at_633_nm": {"ε1": 2.1, "ε2": 22}, "interband_ε2": {"0.5 eV": 48, "0.75 eV": 36, "1 eV": 31, "1.25 eV": 31, "1.5 eV": 30, "2 eV": 22, "3 eV": 14, "5 eV": 13}, "colour_CIELAB": {"L*": 77, "a*": 1, "b*": 5, "C*": 5}, "sunlight_absorbed_by_an_opaque_piece_percent": 45, "daylight_through_a_10_nm_film_percent": 24, "width_of_hyperbolic_range_eV": 0.0, "absorption_of_a_small_sphere_in_water_um2_per_um3": {"400 to 700 nm": 14, "700 to 1350 nm": 4.5}, "mean_interband_ε2_from_800_to_2500_nm": 34}, "structure": {"cell": {"a": 3.116, "c": 18.222}, "sites": [["Ti", "4f", "1/3", "2/3", 0.132], ["Ta", "2a", 0, 0, 0], ["Ga", "2b", 0, 0, 0.25], ["C", "4f", "1/3", "2/3", 0.573]], "relaxed_in": "r²SCAN", "starting_structure": "a guess, made by putting other elements into another crystal's structure, and relaxing or resizing it with learned potentials"}, "ground_state": {"method": "r²SCAN", "program": "dft", "energy_above_hull_meV_per_atom": 0, "magnetic_order": "none"}, "notes_on_the_results": {"notes": ["The free electrons' plasma energy is 3.18 eV (3.2 across c and 3.1 along c). The mean ε₁ first rises through zero at 0.67 eV, but with an ε₂ of 43 that is too damped to count as a plasmon. The lowest zero that is sharp, or has little loss, is the plasmon at 18.31 eV.", "The mean ε₂ of the transitions between bands is already over 1 at 0.3 eV, the lowest energy that is looked at, so no onset is given. A clear window, in which it stays under 1 just above the plasmon, is looked for only where the plasmon lies under 5 eV.", "The absorption of a small sphere of it in water has no strong, clear peak between 0.5 and 5 eV, but rises to 37 μm² per μm³ by 5 eV. The sphere's plasmon needs ε₁ near −3.5 and a small ε₂.", "From 5.09 eV to 5.54 eV, ε₁ is negative for one polarisation and positive for another, and that is the widest of several such stretches. But to count as hyperbolic it has to be larger in size than ε₂ in both, and no such range is 0.05 eV wide. Within that stretch it comes nearest at 5.36 eV, where ε is −0.85 + 12i across c and 0.87 + 13i along c."]}, "run_times": {"this_property": ["r²SCAN single point with independent-particle optics (12 atoms, 588 k-points, 138 bands, k·p interpolation between the k-points): 86 s on 4 vCPUs (AMD EPYC)."]}}